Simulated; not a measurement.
{"formula": "Ni(BF4)F", "space_group": "C2/c", "property": "Bader charges", "method": {"name": "r²SCAN+U (U = 2.4 eV on Ni), with Bader's analysis of the density", "program": "our DFT code", "known_error": "In our tests on over 100 crystals, our DFT code's and VASP's mean charges of an element differed by 0.01 e in the median, and by about 0.3 e at most, in perchlorates, where our DFT code's match a calculation with all the electrons."}, "notes": ["Sites are numbered by element in the order of the structure's list, and are given only where an element's atoms differ by 0.05 e or more.", "A Bader charge is not an oxidation state: in a salt it's usually smaller, and in an alloy it also counts how the atoms share the space.", "Our own script averages the atoms' charges, and gives any maximum of the density on a bond between two like atoms of a non-metal or metalloid to those atoms.", "The remaining notes are on the crystal's structure and ground state.", "In our tests on five chlorides and bromides, the gap in r²SCAN with a U was up to 1.5 eV too narrow. We have tested no fluoride, whose gap may be several eV too narrow.", "r²SCAN+U can choose the wrong magnetic order, or give one to a crystal that really has none."], "structure": {"cell": {"a": 7.348, "b": 7.046, "c": 7.194, "beta": 119.56}, "sites": [["Ni", "4a", 0, 0, 0], ["B", "4e", 0, 0.3945, 0.25], ["F", "4e", 0, 0.9109, 0.25], ["F", "8f", 0.0101, 0.2806, 0.4151], ["F", "8f", 0.177, 0.4895, 0.8315]], "relaxed_in": "r²SCAN+U (U = 2.4 eV on Ni)", "starting_structure": "a calculated one from the Alexandria database"}, "values": {"mean_charges_e": {"Ni": 1.55, "B": 2.53, "F": -0.82}, "charges_of_unlike_sites_e": {"F1": -0.75, "F2": -0.84, "F3": -0.83}, "mean_basin_volumes_Å3": {"Ni": 9.0, "B": 1.0, "F": 14.2}}, "ground_state": {"method": "r²SCAN+U", "program": "our DFT code", "energy_above_hull_meV_per_atom": 0, "magnetic_order": "antiferromagnetic"}, "run_times": {"this_property": ["Our DFT code, r²SCAN+U single point with Bader charges (14 atoms, 243 k-points, spin-polarised): 61 s on 16 vCPUs (AMD EPYC)."]}}